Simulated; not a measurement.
{"formula": "Sc2Zn5Al", "space_group": "Amm2", "property": "orbital make-up of the electronic states", "method": {"name": "r²SCAN, with Löwdin's projections of the states", "program": "our DFT code", "known_error": "In our tests on 61 crystals, our DFT code and VASP agreed within 0.05 eV on a centre and 1 point on a share nine times in ten, but another choice of orbitals often changes a share by 10 to 60% of itself, and typically moves a centre by 0.1 eV, or by 0.3 for an early metal's d and 0.7 for a metal's p."}, "notes": ["Our DFT code projects the states on free atoms' orbitals, made orthogonal by Löwdin's method, and our own script averages over energy, so counts and shares are approximate.", "A shell's centre is the mean energy of the middle 80% of its filled states, over all its element's atoms, and its marks are the means around their 10% and 90% points. Its count includes its share of the bonds, so a formally empty shell has one too.", "In our tests against measurement (in arXiv:1505.05245 and arXiv:2007.11150), r²SCAN put the d states of Zn and Cd 1.6 to 3.2 eV too high.", "Energies are from the Fermi level, and states are counted down to −17 eV. A shell may have gaps between its marks, so its centre is a mean and needn't be a level. Weight in a distant band can pull a mark far out, and the centre too.", "Densities of states are of both spins, and are converged to about 5%, except beside narrow peaks and in dips. Those at the Fermi level are averaged over about 0.1 eV, so beside a steep edge they take in its tail.", "The rest of the states lies in shells that aren't named, such as most elements' outer s, or in no orbital, as between the atoms. Most metals' empty p shells aren't projected on, so their neighbours' counts and shares take in part of that weight.", "The d shell of Sc is wide enough to take in part of the neighbours' states, so its weight in the filled states and at the Fermi level can be too high."], "structure": {"cell": {"a": 4.344, "b": 6.116, "c": 9.805}, "sites": [["Sc", "2a", 0, 0, 0], ["Sc", "2b", 0.5, 0, 0.2903], ["Zn", "2a", 0, 0, 0.4751], ["Zn", "4d", 0, 0.2196, 0.735], ["Zn", "4e", 0.5, 0.2167, 0.5538], ["Al", "2b", 0.5, 0, 0.8103]], "relaxed_in": "r²SCAN", "starting_structure": "a calculated one from the Open Quantum Materials Database"}, "values": {"filled_shells": {"Sc 3d": {"electrons_per_atom": 2.4, "centre_eV": -1.68, "lower_mark_eV": -5.3, "upper_mark_eV": -0.2}, "Zn 3d": {"electrons_per_atom": 9.9, "centre_eV": -7.53, "lower_mark_eV": -8.0, "upper_mark_eV": -7.1}, "Al 3p": {"electrons_per_atom": 3.1, "centre_eV": -3.34, "lower_mark_eV": -7.4, "upper_mark_eV": -0.8}}, "states_at_the_fermi_level_per_eV_per_atom": 0.43, "mean_states_per_eV_per_atom_in_ranges_from_the_fermi_level": {"−1.5 to 0 eV": 0.45, "−0.3 to 0 eV": 0.46, "0 to 0.3 eV": 0.39, "0 to 1.5 eV": 0.42}, "shares_at_the_fermi_level_percent": {"Sc 3d": 57, "Al 3p": 10, "Zn 3d": 2, "the rest": 31}, "states_at_the_fermi_level_per_eV_per_atom_of_its_element": {"Sc 3d": 0.98, "Zn 3d": 0.012, "Al 3p": 0.34}}, "ground_state": {"method": "r²SCAN", "program": "our DFT code", "energy_above_hull_meV_per_atom": 37, "magnetic_order": "none"}, "notes_on_the_results": {"notes": ["Within 1.5 eV of the Fermi level the density of states, per eV and atom and averaged over about 0.1 eV, is highest (0.57) at +1.00 eV. Within 1.5 eV of the Fermi level it is lowest (0.33) at +0.40 eV."]}, "run_times": {"this_property": ["Our DFT code, r²SCAN single point with density of states (8 atoms, 392 k-points, 2,535-point k-mesh for the density of states): 28 s on 16 vCPUs (AMD EPYC)."]}}